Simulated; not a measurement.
{"material": "amorphous Ge₄₅Sb₁₈Te₃₇", "nominal_atomic_percent": {"Ge": 45.0, "Sb": 18.0, "Te": 37.0}, "how_its_cells_were_made": "A learned potential (a NEP) cooled 6 melts of about 100 atoms (starting temperature 1200 K) at 0.7 K/ps, under 0.3 GPa, and another, PET-MAD, annealed them. VASP, in r²SCAN+rVV10 without spin, then relaxed each glass's atoms and volume at 0 K. The melts were cooled under a load, which was chosen to bring six trial glasses near their measured densities. So fast a quench leaves more disorder than a real glass has, and the composition may really crystallise or unmix.", "cell": "Number 4 of 6. One cell's values scatter about the glass's.", "atoms_in_the_cell": {"Ge": 45, "Sb": 18, "Te": 37}, "structure": {"method": "A learned potential's quench, last relaxed in r²SCAN+rVV10 by our DFT code.", "cubic_cell_side_angstrom": 14.413, "positions_angstrom": {"Ge": [[10.87, 7.0, 6.93], [2.46, 3.22, 3.31], [10.97, 12.51, 13.77], [14.01, 5.93, 4.53], [11.77, 12.34, 1.68], [7.83, 2.96, 12.88], [9.52, 5.22, 10.1], [11.6, 8.13, 10.56], [7.41, 13.49, 12.99], [13.29, 14.13, 9.87], [3.99, 7.52, 2.18], [1.92, 4.37, 7.58], [5.61, 5.72, 1.49], [2.27, 4.95, 13.99], [12.61, 10.36, 3.0], [5.34, 1.23, 9.01], [4.28, 3.84, 8.51], [9.42, 11.09, 10.45], [9.9, 4.76, 3.66], [12.76, 12.77, 12.01], [0.27, 9.53, 11.0], [0.83, 8.16, 4.79], [8.0, 3.63, 6.97], [4.88, 9.91, 2.31], [10.73, 4.18, 1.29], [7.65, 2.22, 8.99], [4.28, 8.52, 13.37], [4.57, 11.64, 6.48], [7.51, 4.04, 10.66], [12.45, 6.57, 8.81], [5.12, 1.5, 0.81], [9.38, 14.35, 14.26], [7.65, 13.77, 6.86], [4.18, 13.74, 3.67], [8.93, 8.98, 4.09], [2.35, 0.76, 2.85], [6.58, 11.21, 13.71], [11.68, 5.48, 5.24], [1.05, 4.0, 5.22], [8.94, 5.76, 7.79], [9.02, 0.71, 2.3], [2.0, 13.14, 12.0], [3.71, 10.86, 10.5], [6.14, 1.18, 12.99], [8.45, 13.37, 10.73]], "Sb": [[3.35, 13.91, 7.5], [12.02, 4.23, 10.0], [0.64, 9.83, 7.0], [5.21, 3.34, 2.87], [0.76, 3.46, 1.22], [6.6, 6.99, 7.66], [3.26, 11.28, 4.17], [7.11, 7.52, 0.05], [13.19, 5.01, 12.57], [9.96, 0.84, 9.53], [5.5, 5.78, 10.1], [9.08, 7.5, 11.31], [10.14, 9.57, 6.64], [13.11, 0.26, 1.07], [9.33, 2.41, 5.04], [7.57, 9.89, 1.68], [13.82, 1.86, 5.84], [11.51, 3.27, 6.78]], "Te": [[9.77, 6.54, 13.9], [0.61, 6.77, 8.34], [3.24, 7.1, 4.67], [9.65, 10.36, 13.02], [13.11, 7.89, 12.7], [9.86, 12.68, 3.38], [4.97, 0.91, 5.6], [2.71, 8.38, 11.18], [1.37, 4.65, 11.57], [0.74, 2.09, 8.34], [6.13, 9.94, 11.4], [6.16, 13.76, 2.0], [5.59, 4.58, 6.25], [1.13, 12.66, 6.11], [11.61, 1.94, 2.76], [12.66, 11.07, 5.54], [14.26, 0.69, 12.22], [6.33, 13.04, 9.23], [3.82, 9.66, 8.04], [2.65, 0.83, 0.26], [0.64, 9.61, 2.59], [4.16, 1.55, 11.35], [8.02, 9.56, 8.7], [7.94, 6.46, 4.12], [11.1, 8.28, 2.7], [0.24, 13.69, 3.17], [8.06, 3.4, 1.09], [1.03, 12.49, 9.56], [13.64, 5.73, 1.97], [0.21, 11.22, 13.15], [4.79, 4.79, 13.52], [10.23, 1.9, 12.69], [11.88, 10.58, 9.62], [10.27, 13.47, 7.36], [3.86, 11.04, 0.09], [2.02, 7.49, 0.39], [6.99, 11.56, 5.51]]}}, "density": {"method": "The volume that VASP's r²SCAN+rVV10 gave after the learned potential's quench.", "known_error": "It was about 4% under the measured density in 32 chalcogenide glasses and films.", "g_per_cm3": 5.65}, "thermal_conductivity": {"method": "Calculated by the harmonic theory of Allen and Feldman, in r²SCAN+rVV10 without spin, by our plane-wave PAW DFT code. That relaxed the cell's atoms again at its volume, to 0.003 eV/Å, and found its force constants by perturbation theory, at 300 eV and Γ. They were interpolated to 4×4×4 wavevectors. The long-ranged forces of the Born charges are left out in this cell, where the filled and empty levels at that k-point, which may be a defect's, lie within 0.5 eV, and the levels there are smeared by 0.05 eV. A mode's diffusivity sums its couplings to the others by the heat flux, and we gave that sum's delta function a Gaussian's standard deviation of 0.34 meV, which is four spacings of the lower half of the modes. The modes have Bose–Einstein statistics, and the structure is frozen at every temperature. Anharmonicity, the long free paths of sound waves, any electrons' heat and a film's interfaces are left out.", "known_error": "It usually reads low, and it failed its check on changes. For about 35 chalcogenide glasses and films at room temperature, it gave a median of about 0.75 of the measured value, and 0.6 to 1.15 for eight in ten. Most bulk selenides read about 0.7, as did Ge₂Sb₂Te₅, the best-measured film, while one laboratory's films and two Te-rich glasses mostly read high. It followed the changes among bulk Ge–Ga–Se glasses, but among like tellurides it did worse than assuming none. Other temperatures are unchecked, and many such glasses soften or crystallise below 600 K.", "at_300_k_w_per_m_k": 0.162, "along_x_y_and_z_at_300_k_w_per_m_k": [0.169, 0.151, 0.166], "by_temperature_w_per_m_k": {"100 K": 0.15, "150 K": 0.157, "200 K": 0.16, "250 K": 0.161, "300 K": 0.162, "400 K": 0.163, "500 K": 0.163, "600 K": 0.163}}, "run_times": ["r²SCAN+rVV10 relaxation, perturbation theory and Allen–Feldman sums in our DFT code (100 atoms): 1,254 s on 16 vCPUs (AMD EPYC)."]}